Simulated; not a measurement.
{"formula": "C32H36N2", "space_group": "P-1", "property": "effective masses", "method": {"name": "r²SCAN+rVV10 without spin–orbit coupling or phonons, as the bare bands' conductivity masses, averaged over each edge's carriers at 300 K", "program": "The DFT code and BoltzTraP2 26.3.1"}, "notes": ["A carrier's mass is the harmonic mean over directions.", "The distance to the next band is the least at one k-point, among the states within 0.1 eV of the edge.", "Values are capped at 50 mₑ. A heavier mass is only rough, and the interpolation's noise can make it far too light.", "Coordinates of k are in the reciprocal axes of the conventional cell."], "caution": "Some of these results are doubtful; see the notes after them.", "values": {"electron_mass_mₑ": 2.3, "electron_masses_by_direction_mₑ": {"at 16° from a": 0.93, "at 17° from the normal to the ac plane": 4.3, "normal to the ab plane": "over 50"}, "electron_density_of_states_mass_mₑ": 3.2, "effective_density_of_conduction_states_at_300_K_per_cm3": 1.5e+20, "conduction_bottom_at": "zone-boundary point k = (0.5, 0.5, 0.5)", "distance_to_the_next_conduction_band_eV": 0.91, "hole_mass_mₑ": 5.9, "hole_masses_by_direction_mₑ": {"at 4° from a": 2.2, "at 15° from the normal to the ac plane": 28, "at 11° from the normal to the ab plane": 37}, "hole_density_of_states_mass_mₑ": 7.1, "effective_density_of_valence_states_at_300_K_per_cm3": 4.7e+20, "valence_top_at": "near k = (0.03, 0.24, 0.51)", "distance_to_the_next_valence_band_eV": 0.49}, "structure": {"cell": {"a": 6.036, "b": 8.446, "c": 12.295, "alpha": 83.54, "beta": 79.79, "gamma": 72.39}, "sites": [["C", "2i", 0.0081, 0.0391, 0.3857], ["C", "2i", 0.0139, 0.7761, 0.9516], ["C", "2i", 0.1255, 0.0676, 0.5605], ["C", "2i", 0.1312, 0.1027, 0.4463], ["C", "2i", 0.2123, 0.8056, 0.7568], ["C", "2i", 0.213, 0.1105, 0.0854], ["C", "2i", 0.212, 0.1213, 0.2083], ["C", "2i", 0.2269, 0.8121, 0.8781], ["C", "2i", 0.2319, 0.1463, 0.627], ["C", "2i", 0.2333, 0.5451, 0.3137], ["C", "2i", 0.2962, 0.5545, 0.1993], ["C", "2i", 0.3422, 0.6108, 0.3804], ["C", "2i", 0.3881, 0.2335, 0.5925], ["C", "2i", 0.4167, 0.3086, 0.7809], ["C", "2i", 0.4739, 0.6262, 0.1527], ["C", "2i", 0.4838, 0.3117, 0.6652], ["H", "2i", 0.0223, 0.6455, 0.9454], ["H", "2i", 0.018, 0.7908, 0.0384], ["H", "2i", 0.0947, 0.49, 0.3511], ["H", "2i", 0.1694, 0.1334, 0.715], ["H", "2i", 0.2237, 0.6776, 0.7391], ["H", "2i", 0.2116, 0.2479, 0.2234], ["H", "2i", 0.2277, 0.1874, 0.4049], ["H", "2i", 0.2311, -0.019, 0.0716], ["H", "2i", 0.2082, 0.5063, 0.1468], ["H", "2i", 0.2337, 0.9365, 0.8917], ["H", "2i", 0.2882, 0.6071, 0.4695], ["H", "2i", 0.2796, 0.253, 0.8194], ["H", "2i", 0.359, 0.839, 0.7039], ["H", "2i", 0.3664, 0.1416, 0.0372], ["H", "2i", 0.3699, 0.0339, 0.2351], ["H", "2i", 0.39, 0.7228, 0.8979], ["H", "2i", 0.458, 0.2443, 0.505], ["H", "2i", 0.4727, 0.3687, 0.9364], ["N", "2i", 0.0083, 0.0782, 0.2712]], "relaxed_in": "r²SCAN+rVV10", "starting_structure": "a measured one from the Crystallography Open Database"}, "ground_state": {"method": "r²SCAN+rVV10", "program": "dft", "energy_above_hull_meV_per_atom": 137, "magnetic_order": "none"}, "notes_on_the_results": {"notes": ["Electrons, whose edge lies at the zone-boundary point k = (0.5, 0.5, 0.5): 0.93 mₑ at 16° from a, 4.27 at 17° from the normal to the ac plane and 140 normal to the ab plane, with a harmonic mean of 2.28. Their density-of-states mass, with all bands and valleys, is 3.24 mₑ. At the edge's own wavevector, the next band lies 1.14 eV higher. Among the states within 0.1 eV of the edge, that vertical distance falls to about 0.91 eV.", "HSE06 puts the valence top at zone-boundary point k = (0, 0, 0.5), so the holes' masses may differ from these.", "The remaining notes are on the crystal's structure and ground state.", "Its volume ends 5% smaller than in the measured structure from which it began. The calculation leaves out thermal and zero-point expansion.", "In our tests on crystals of molecules, so narrow a gap in r²SCAN+rVV10 was typically 25 to 40% narrower than HSE06's, which may itself be too narrow."], "on_the_method": {"known_error": "We have no test on crystals of molecules or on bands as narrow as its holes', whose masses depend strongly on the functional, and whose real carriers often hop as small polarons."}}, "run_times": {"this_property": ["r²SCAN+rVV10 single point with band energies, 6 runs (70 atoms, 18 k-points): from 16 s (bands at 1 k-point) to 1.8 min (bands at 320 k-points) on 16 vCPUs (Intel Xeon), summing to 5.6 min.", "BoltzTraP2, band interpolation and Boltzmann transport (70 atoms, 2 bands, 571 irreducible k-points): 7 s on 4 vCPUs (AMD EPYC).", "Together these used 90 vCPU-minutes."]}}